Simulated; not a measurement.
{"formula": "Ti2VIn", "space_group": "P4/mmm", "property": "surface energy and work function", "of": {"face": "(1 0 1)", "terminations": ["V, with Ti at 0.83 Å beneath it as cut", "Ti, with In at 0.64 Å beneath it as cut"]}, "method": {"name": "r²SCAN on a slab", "program": "dft", "known_error": "In our r²SCAN tests on four faces of Fe and Ni, work functions were 0.25 to 1.0 eV too low, and Fe's mean surface energy matched measurement; other magnets' are untested."}, "notes": ["The slab was started in the crystal's magnetic order, and no other was tried at the face.", "The surface stress is rough: in our test on one face of a metal, it went from 0.8 to 1.9 N/m with the mesh and the thickness.", "The moments are sizes, for each element's outermost atoms, however deep those lie. Each is within a sphere whose radius is about 0.4 of its atom's shortest bond, so a change in that bond at the face changes the value by that alone.", "The cut breaks 16.9 Ti–In (2.95 Å), 16.9 Ti–V (2.71 Å), 8.4 Ti–Ti (3.29 Å), 4.2 In–In (3.29 Å), 4.2 V–In (3.20 Å) and 4.2 V–V (3.29 Å) bonds per nm², for the two new faces together.", "The slab's two sides differ, so its energy and stress are their means, and any pair of numbers is in the order of the terminations.", "The slab is bare and stoichiometric. A learned potential (PET-OMat) chose its cut and starting positions, from which r²SCAN relaxed it, with its middle held. A reconstruction may have been missed, and no other thickness was tried.", "The remaining notes are on the crystal's structure and ground state.", "r²SCAN can give a metal moments that are too large, or that the real one lacks, and can choose the wrong order."], "values": {"mean_surface_energy_J_per_m2": 1.88, "work_function_eV": [3.5, 3.73], "mean_tensile_surface_stress_averaged_over_directions_N_per_m": 0.8, "outer_atoms_move_out_from_slab_middle_A": [{"V": -0.15}, {"Ti": -0.25}], "moment_within_spheres_of_topmost_atoms_μB": [{"V": 2.32, "Ti": 0.57}, {"V": 1.2, "Ti": 1.03}], "their_moment_within_spheres_in_the_crystal_μB": [{"V": 1.53, "Ti": 0.34}, {"V": 1.53, "Ti": 0.34}]}, "structure": {"cell": {"a": 3.295, "c": 6.407}, "sites": [["Ti", "2g", 0, 0, 0.2175], ["V", "1c", 0.5, 0.5, 0], ["In", "1d", 0.5, 0.5, 0.5]], "relaxed_in": "r²SCAN", "starting_structure": "a calculated one from the Open Quantum Materials Database", "slab": {"atoms": 32, "thickness_A": 11.7, "surface_cell": {"a": 3.29, "b": 14.41, "gamma": 90.0}}}, "ground_state": {"method": "r²SCAN", "program": "dft", "energy_above_hull_meV_per_atom": 0, "magnetic_order": "antiferromagnetic"}, "notes_on_the_results": {"notes": ["Another cut of this face gives 1.87 J/m²."]}, "run_times": {"this_property": ["The learned potential PET-OMat, first guess at the structure, which DFT may not use (8 atoms): 11 s on 4 vCPUs (Intel Xeon).", "The learned potential PET-OMat, screening and relaxations of candidate slabs, 3 runs (at most 96 atoms): from 36 s (1 face) to 2.4 min (14 faces) on 16 vCPUs, summing to 3.6 min.", "r²SCAN relaxation in a fixed cell, 5 runs (spin-polarised, cell with vacuum): from 15 s (8 atoms, 121 k-points, 4 steps) to 7.6 min (32 atoms, 33 k-points, 7 steps) on 16 vCPUs (AMD EPYC), summing to 12 min.", "r²SCAN single point (8 atoms, 289 k-points, spin-polarised, cell with vacuum): 53 s on 4 vCPUs (AMD EPYC).", "r²SCAN single point, 7 runs (spin-polarised): from 15 s (8 atoms, 1,734 k-points) to 3.2 min (32 atoms, 85 k-points, cell with vacuum) on 16 vCPUs (AMD EPYC), summing to 11 min.", "Together these used 7.4 vCPU-hours.", "These runs were for 5 cuts of its faces together."]}}